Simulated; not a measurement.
{"formula": "La4CoSn2", "space_group": "P2_1/m", "property": "Bader charges", "method": {"name": "r²SCAN, with Bader's analysis of the density", "program": "our DFT code", "known_error": "In our tests on over 100 crystals, our DFT code's and VASP's mean charges of an element differed by 0.01 e in the median, and by about 0.3 e at most, in perchlorates, where our DFT code's match a calculation with all the electrons."}, "notes": ["Sites are numbered by element in the order of the structure's list, and are given only where an element's atoms differ by 0.05 e or more.", "A Bader charge is not an oxidation state: in a salt it's usually smaller, and in an alloy it also counts how the atoms share the space.", "Our own script averages the atoms' charges, and gives any maximum of the density on a bond between two like atoms of a non-metal or metalloid to those atoms.", "Electrons between the atoms, as in an electride, count as an atom's unless the density has a maximum there.", "The values leave out spin–orbit coupling.", "The remaining notes are on the crystal's structure and ground state.", "r²SCAN puts the magnetic metals Cr, Fe and Co too low in energy beside many of their compounds, so one that has been made can seem unstable, most of all where that element is among its competing phases."], "structure": {"cell": {"a": 6.505, "b": 7.158, "c": 9.674, "beta": 104.04}, "sites": [["La", "2e", 0.2017, 0.25, 0.0848], ["La", "2e", 0.715, 0.25, 0.6079], ["La", "4f", 0.2256, 0.0013, 0.7449], ["Co", "2e", 0.9742, 0.25, 0.8402], ["Sn", "2e", 0.1956, 0.25, 0.4384], ["Sn", "2e", 0.6491, 0.25, 0.9462]], "relaxed_in": "r²SCAN", "starting_structure": "a calculated one from the Alexandria database"}, "values": {"mean_charges_e": {"La": 1.16, "Co": -1.22, "Sn": -1.7}, "charges_of_unlike_sites_e": {"La1": 1.25, "La2": 1.2, "La3": 1.08, "Sn1": -1.93, "Sn2": -1.47}, "mean_basin_volumes_Å3": {"La": 27.5, "Co": 21.6, "Sn": 43.4}}, "ground_state": {"method": "r²SCAN", "program": "our DFT code", "energy_above_hull_meV_per_atom": 62, "magnetic_order": "none"}, "run_times": {"this_property": ["Our DFT code, r²SCAN single point with Bader charges (14 atoms, 216 k-points): 34 s on 16 vCPUs (AMD EPYC)."]}}